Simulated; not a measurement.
{"formula": "LaCoRuB2", "space_group": "I-4m2", "property": "orbital make-up of the electronic states", "method": {"name": "r²SCAN, with Löwdin's projections of the states", "program": "our DFT code", "known_error": "In our tests on 61 crystals, our DFT code and VASP agreed within 0.05 eV on a centre and 1 point on a share nine times in ten, but another choice of orbitals often changes a share by 10 to 60% of itself, and typically moves a centre by 0.1 eV, or by 0.3 for an early metal's d and 0.7 for a metal's p."}, "notes": ["Our DFT code projects the states on free atoms' orbitals, made orthogonal by Löwdin's method, and our own script averages over energy, so counts and shares are approximate.", "A shell's centre is the mean energy of the middle 80% of its filled states, over all its element's atoms, and its marks are the means around their 10% and 90% points. Its count includes its share of the bonds, so a formally empty shell has one too.", "Energies are from the Fermi level, and states are counted down to −12 eV, or −17 for La 5d and B 2p. A shell may have gaps between its marks, so its centre is a mean and needn't be a level. Weight in a distant band can pull a mark far out, and the centre too.", "Densities of states are of both spins, and are converged to about 5%, except beside narrow peaks and in dips. Those at the Fermi level are averaged over about 0.1 eV, so beside a steep edge they take in its tail.", "The rest of the states lies in shells that aren't named, such as most elements' outer s, or in no orbital, as between the atoms. Most metals' empty p shells aren't projected on, so their neighbours' counts and shares take in part of that weight.", "The d shell of La is wide enough to take in part of the neighbours' states, so its weight in the filled states and at the Fermi level can be too high.", "The f shell of La is empty in the free atom, so its count is mixed in from other states, and its weight in the filled states and at the Fermi level depends much on the projection.", "The remaining notes are on the crystal's structure and ground state.", "r²SCAN puts the magnetic metals Cr, Fe and Co too low in energy beside many of their compounds, so one that has been made can seem unstable, most of all where that element is among its competing phases."], "values": {"filled_shells": {"La 5d": {"electrons_per_atom": 1.9, "centre_eV": -2.7, "lower_mark_eV": -7.3, "upper_mark_eV": -0.4}, "La 4f": {"electrons_per_atom": 0.2, "centre_eV": -2.07, "lower_mark_eV": -5.4, "upper_mark_eV": -0.3}, "Co 3d": {"electrons_per_atom": 7.8, "centre_eV": -1.77, "lower_mark_eV": -4.0, "upper_mark_eV": -0.6}, "Ru 4d": {"electrons_per_atom": 7.2, "centre_eV": -3.22, "lower_mark_eV": -6.2, "upper_mark_eV": -0.8}, "B 2p": {"electrons_per_atom": 2.4, "centre_eV": -3.21, "lower_mark_eV": -5.4, "upper_mark_eV": -1.2}}, "states_at_the_fermi_level_per_eV_per_atom": 0.24, "mean_states_per_eV_per_atom_in_ranges_from_the_fermi_level": {"−1.5 to 0 eV": 0.93, "−0.3 to 0 eV": 0.39, "0 to 0.3 eV": 0.27, "0 to 1.5 eV": 0.45}, "shares_at_the_fermi_level_percent": {"Co 3d": 29, "La 5d": 26, "Ru 4d": 18, "B 2p": 18, "La 4f": 4, "the rest": 5}, "states_at_the_fermi_level_per_eV_per_atom_of_its_element": {"La 5d": 0.31, "La 4f": 0.043, "Co 3d": 0.35, "Ru 4d": 0.22, "B 2p": 0.11}}, "structure": {"cell": {"a": 3.791, "c": 10.147}, "sites": [["La", "2a", 0, 0, 0], ["Co", "2c", 0, 0.5, 0.25], ["Ru", "2d", 0, 0.5, 0.75], ["B", "4e", 0, 0, 0.3268]], "relaxed_in": "r²SCAN", "starting_structure": "a calculated one from the Alexandria database"}, "ground_state": {"method": "r²SCAN", "program": "our DFT code", "energy_above_hull_meV_per_atom": 34, "magnetic_order": "none"}, "notes_on_the_results": {"notes": ["Within 1.5 eV of the Fermi level the density of states, per eV and atom and averaged over about 0.1 eV, is highest (1.50) at −1.45 eV. It stays above half of that from −1.73 to −0.38 eV, which reaches beyond those 1.5 eV. Within 1.5 eV of the Fermi level it is lowest (0.22) at +0.05 eV."]}, "run_times": {"this_property": ["Our DFT code, r²SCAN single point with density of states (5 atoms, 10×10×10 k-mesh, 19×19×19 k-mesh for the density of states): 91 s on 4 vCPUs (Intel Xeon)."]}}